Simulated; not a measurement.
{"formula": "MoS2", "space_group": "R3m", "property": "a dopant's or impurity's charge states, levels and formation energy", "of": {"defect": "Sb on Mo's site"}, "series": ["Guests on Mo's site in MoS2 (R3m)", "Sb on Mo's site in different crystals"], "results": {"r²SCAN+rVV10": {"method": {"name": "r²SCAN+rVV10 supercell at one k-point, searched from several starting structures in PBEsol, corrected for its size, and set against HSE06's band edges, with the energies of the states that are stable or nearly so from a larger supercell of 96 atoms at four k-points", "program": "VASP 6.6.1 for the supercells and the alignment of the band edges, and our DFT code for the host's permittivities, gap in HSE06 and competing phases, with our own scripts for the search, the relaxations and the size correction", "known_error": "As it's run here, 16 levels of single donors were 0.12 eV from measured ones on average, or 39% of their mean depth. It gave no value for 4 more, which may be the harder ones. The tests of the method as it's run here weren't blind: the calculation, and our rules for which values count, were refined after results on those cases had been seen, though nothing was fitted to them. With earlier builds and no larger supercell, a blind test missed our pass mark on 20 donors, whose depths were 0.15 eV from measured ones on average (75% of the mean depth). Formation energies were checked only for 8 interstitial 3d metals in Si, and were 0.43 eV (16%) from measured ones on average, and mostly too low.", "formation_energies": "They are VASP's, all lowered by 0.03 eV, which is our DFT code's difference from it on single points at a charge of −1, each with its own elements. That is because VASP's PAW files here are lighter."}, "values": {"host_band_gap_in_HSE06_eV": 1.43, "stable_charges": [0, -1, -2], "transition_levels": [{"charges": "0/-1", "above_valence_band_eV": 0.23, "below_conduction_band_eV": 1.2}, {"charges": "-1/-2", "above_valence_band_eV": 1.34, "below_conduction_band_eV": 0.09}], "formation_energy_with_fermi_level_at_valence_band_top_eV": {"+1": 4.01, "0": 3.58, "-1": 3.81, "-2": 5.15, "-3": 6.83}, "formation_energy_with_fermi_level_in_mid_gap_eV": 3.1, "growth_for_these_energies": {"favours_the_defect": "most", "chemical_potentials_from_elements_at_0_K_eV": {"Sb": -0.79, "Mo": -2.97}, "in_equilibrium_with": ["elemental S", "solid Sb₂S₃ from the Materials Project"]}, "unpaired_electrons": {"0": 1, "-1": 0, "-2": 1}, "capture_of_a_carrier": {"check_of_the_relaxation_energy": {"method": "r²SCAN+rVV10 in VASP, on its own structures, corrected for each cell's size", "in_the_first_supercell_at_one_k_point_eV": 0.04, "in_96_atoms_with_four_k_points_eV": 0.01}, "charge_before": 0, "captures": "electron", "zero_phonon_line_eV": 1.2, "relaxation_energy_eV": 0.04, "mean_phonon_energy_meV": null, "huang_rhys_factor": null, "classical_barrier_to_nonradiative_capture_eV": null, "emission_peak_if_radiative_eV": 1.16, "emission_width_at_300_K_eV": 0.1}}, "bader_charges": {"method": "Bader's partition of r²SCAN+rVV10's density in our DFT code, on VASP's structures and spins, in units of e. They are usually much smaller than formal charges.", "by_the_cell's_charge": {"0": {"guest": 1.52, "atom_that_it_replaces": 1.33, "nearest_neighbours": [{"element": "S", "count": 6, "mean_charge": -0.68, "in_the_perfect_crystal": -0.66}]}, "−1": {"guest": 1.53, "atom_that_it_replaces": 1.33, "nearest_neighbours": [{"element": "S", "count": 6, "mean_charge": -0.71, "in_the_perfect_crystal": -0.66}]}, "−2": {"guest": 1.37, "atom_that_it_replaces": 1.33, "nearest_neighbours": [{"element": "S", "count": 6, "mean_charge": -0.74, "in_the_perfect_crystal": -0.66}]}}}, "second_code": {"method": "Our DFT code repeated the stable states in r²SCAN+rVV10 as single points on VASP's structures and spins, with its own PAW files and its own energies of the elements. It then searched each for a lower electronic state, with the spin free and the atoms held. The structures, the band edges, any change in a larger supercell and any hydrogen-like estimate are taken from the first calculation, so those aren't checked.", "levels_above_valence_band": {"(0/−1)": {"VASP_eV": 0.23, "dft_eV": 0.22, "difference_as_percent_of_the_gap": -0.9}, "(−1/−2)": {"VASP_eV": 1.34, "dft_eV": 1.33, "difference_as_percent_of_the_gap": -0.6}}, "formation_energy_from_the_elements_in_mid_gap": {"VASP_eV": 5.31, "dft_eV": 5.28, "difference_as_percent": -0.6}, "search_by_charge": {"0": "It found no state more than 0.05 eV lower.", "−1": "It found no state more than 0.05 eV lower.", "−2": "It found no state more than 0.05 eV lower."}}, "g0w0": {"method": "Our DFT code ran G₀W₀ from r²SCAN, without spin–orbit coupling, on the host's own cell, with a k-mesh of 9×9×4, and on the defect's closed shells, with the supercell's 48 sites and one k-point. A closed shell's quasiparticle gives the level with the atoms held, and our own code corrects that for the cell's size, taking its charge as a point. It also adds the change that treating the layers as dielectric slabs makes to r²SCAN+rVV10's level in that cell. VASP's energy of the relaxation that follows is added where an electron leaves, and subtracted where one arrives. A level that takes several electrons at once is the mean of its steps. These levels weren't converged in the cell's size or checked against measurements, and a d or f level can depend strongly on the functional from which G₀W₀ starts.", "host's_gap_eV": 1.37, "levels": {"(−1/−2)": {"r²SCAN+rVV10's_level_as_percent_of_HSE06's_gap": 94, "G₀W₀'s_level_above_its_valence_band_eV": 1.28, "as_percent_of_its_gap": 93, "steps": [{"from_charge": -1, "to_charge": -2, "G₀W₀'s_level_with_the_atoms_held_eV": 1.33, "r²SCAN+rVV10's_relaxation_energy_eV": 0.08, "change_in_a_larger_supercell_eV": 0.03}]}}}}, "HSE06": {"method": {"name": "HSE06 supercell at one k-point, with the atoms relaxed from where r²SCAN+rVV10 left them after a search in PBEsol, and corrected for its size, with r²SCAN+rVV10's changes of energy in a larger supercell of 96 atoms at four k-points", "program": "Our DFT code, after the semilocal runs in VASP 6.6.1, with our own scripts for the search, the relaxations and the size correction", "known_error": "As it's run here, 19 levels of single donors were 0.10 eV from measured ones on average, or 32% of their mean depth. It gave no value for 1 more, which may be the harder ones. The tests of the method as it's run here weren't blind: the calculation, and our rules for which values count, were refined after results on those cases had been seen, though nothing was fitted to them. With an earlier build of VASP, no larger supercell and the atoms held, a blind test missed our pass mark on 20 donors, whose depths were 0.13 eV from measured ones on average (59% of the mean depth)."}, "values": {"host_band_gap_eV": 1.3, "stable_charges": [0, -1, -2], "transition_levels": [{"charges": "0/-1", "rests_on": "a hydrogen-like model with r²SCAN's band mass", "above_valence_band_eV": 0.08, "below_conduction_band_eV": 1.21, "kind": "shallow acceptor"}, {"charges": "-1/-2", "above_valence_band_eV": 1.3, "below_conduction_band_eV": 0.0}]}}, "DD-RSH-CAM": {"method": {"name": "DD-RSH-CAM supercell at one k-point, with the atoms relaxed from where r²SCAN+rVV10 left them after a search in PBEsol, and corrected for its size, with r²SCAN+rVV10's changes of energy in a larger supercell of 96 atoms at four k-points", "program": "Our DFT code, after the semilocal runs in VASP 6.6.1, with our own scripts for the search, the relaxations and the size correction", "known_error": "As it's run here, 20 levels of single donors were 0.15 eV from measured ones on average, or 50% of their mean depth, and mostly too deep. The tests of the method as it's run here weren't blind: the calculation, and our rules for which values count, were refined after results on those cases had been seen, though nothing was fitted to them. With an earlier build of VASP, no larger supercell and the atoms held, a blind test missed our pass mark on 17 donors, whose depths were 0.19 eV from measured ones on average (79% of the mean depth)."}, "values": {"host_band_gap_eV": 1.32, "stable_charges": [0, -1, -2], "transition_levels": [{"charges": "0/-1", "above_valence_band_eV": 0.11, "below_conduction_band_eV": 1.22}, {"charges": "-1/-2", "above_valence_band_eV": 1.3, "below_conduction_band_eV": 0.03}]}}}, "agreement": "The functionals r²SCAN+rVV10, HSE06 and DD-RSH-CAM agree that this defect can turn negative (an acceptor level), and that it is stable at a charge of 0, −1 and −2. A level counts here however deep it is, and needn't dope the crystal. Of the levels that can be compared, (0/−1) differs most: r²SCAN+rVV10, HSE06 and DD-RSH-CAM put it 16%, 6% and 8% of the way up their gaps, and differ by 10% of the gap. In HSE06 it is taken as shallow, with a hydrogen-like model's depth. These results aren't independent: the hybrids start from r²SCAN+rVV10's structures and spins, or from each other's, and try no other charge, and r²SCAN+rVV10 takes HSE06's band edges.", "formation_energy_from_the_elements_in_mid_gap": {"about": "The guest comes from its element at 0 K, and any atom that it replaces returns to its own, so no compound limits their chemical potentials. The Fermi level is in the middle of HSE06's gap, and each method has its own lowest charge there. The elements have r²SCAN's structures and magnetic orders in each method, but for weak moments and moves worth under 0.05 eV, and any change that r²SCAN found in a larger supercell is added in each. Unless it's noted otherwise, the r²SCAN and rev-vdW-DF2 values are VASP's, shifted by our DFT code's difference from it on single points in r²SCAN. The HSE06 value comes from the same code and supercells as its levels, with no dispersion forces. The rev-vdW-DF2 value comes from single points in VASP on r²SCAN's structures and spins, at each charge within 0.5 eV of the lowest in r²SCAN. HSE06's and rev-vdW-DF2's formation energies haven't been checked against measurements. HSE06's value rests on elemental Mo, and a hybrid is poorly suited to a metal with partly filled d bands.", "r²SCAN+rVV10": {"program": "VASP, shifted towards our DFT code", "charge": -1, "energy_eV": 5.28}, "HSE06": {"program": "our DFT code", "charge": -1, "energy_eV": 5.28, "by_charge_with_fermi_level_at_valence_band_top_eV": {"−1": 5.93, "−2": 7.23}}, "rev-vdW-DF2": {"program": "VASP, shifted towards our DFT code", "charge": -1, "energy_eV": 5.05}, "agreement": {"on_the_sign": "they agree", "spread_eV": 0.23, "spread_as_percent_of_the_mean_size": 4}}, "explaining_quantities": {"about": "These are for the first supercell, and the charges that came out stable, except those whose energy is only an estimate. Each functional relaxes from the last one's structure, and stops once it's predicted to gain under 8 meV more (16 in r²SCAN, after its first step), so distances may be a few hundredths of an Å off its own minimum, or still the last one's. One k-point can split bonds that should be equal, by as much as 6% for a soft centre in a narrow gap, and so a splitting of that size doesn't show a real distortion. A guest's move off its site may be false too. Orbitals are Kohn–Sham ones at the supercell's one k-point, which misses the band edges, and count from that functional's own valence-band top with no correction for the cell's charge, so they aren't transition levels. The nearest atoms needn't all be bonded.", "host_band_edges_on_r²SCAN+rVV10's_structure_with_the_mean_potentials_aligned": {"r²SCAN+rVV10": {"valence_band_top_eV": 0.0, "conduction_band_bottom_eV": 1.03}, "HSE06": {"valence_band_top_eV": -0.29, "conduction_band_bottom_eV": 1.14}}, "host_static_permittivity_in_r²SCAN_principal_values": [5.9, 14.9, 14.9], "r²SCAN+rVV10": {"moments_and_shares": "within VASP's atomic spheres", "nearest_atoms_of_the_replaced_atom_Å": {"S": [2.4, 2.4, 2.4, 2.4, 2.4, 2.4]}, "by_charge": {"0": {"nearest_atoms_Å": {"S": [2.52, 2.52, 2.53, 2.53, 2.53, 2.54]}, "guest_off_its_site_Å": 0.05, "largest_move_of_a_host_atom_Å": 0.2, "the_cell's_moment_μB": 1, "moment_on_the_guest_μB": 0.01, "highest_filled_orbital": {"eV": -0.4, "percent_on_the_guest": 1}, "lowest_empty_orbital": {"eV": -0.11, "percent_on_the_guest": 2}}, "-1": {"nearest_atoms_Å": {"S": [2.52, 2.52, 2.52, 2.52, 2.52, 2.53]}, "guest_off_its_site_Å": 0.02, "largest_move_of_a_host_atom_Å": 0.16, "the_cell's_moment_μB": 0, "highest_filled_orbital": {"eV": -0.28, "percent_on_the_guest": 2}, "lowest_empty_orbital": {"eV": 0.61, "percent_on_the_guest": 13}}, "-2": {"nearest_atoms_Å": {"S": [2.56, 2.56, 2.57, 2.57, 2.57, 2.57]}, "guest_off_its_site_Å": 0.01, "largest_move_of_a_host_atom_Å": 0.19, "the_cell's_moment_μB": 1, "moment_on_the_guest_μB": 0.08, "highest_filled_orbital": {"eV": 0.44, "percent_on_the_guest": 12}, "lowest_empty_orbital": {"eV": 0.69, "percent_on_the_guest": 12}}}}, "HSE06": {"moments_and_shares": "Hirshfeld's and Voronoi's, in our DFT code", "nearest_atoms_of_the_replaced_atom_Å": {"S": [2.39, 2.39, 2.39, 2.39, 2.39, 2.39]}, "by_charge": {"-1": {"nearest_atoms_Å": {"S": [2.5, 2.5, 2.5, 2.5, 2.5, 2.5]}, "guest_off_its_site_Å": 0.01, "largest_move_of_a_host_atom_Å": 0.16, "the_cell's_moment_μB": 0, "highest_filled_orbital": {"eV": -0.36, "percent_on_the_guest": 3}, "lowest_empty_orbital": {"eV": 1.08, "percent_on_the_guest": 11}}, "-2": {"nearest_atoms_Å": {"S": [2.55, 2.55, 2.55, 2.55, 2.56, 2.56]}, "guest_off_its_site_Å": 0.01, "largest_move_of_a_host_atom_Å": 0.19, "the_cell's_moment_μB": 1, "moment_on_the_guest_μB": 0.11, "highest_filled_orbital": {"eV": 0.51, "percent_on_the_guest": 11}, "lowest_empty_orbital": {"eV": 1.13, "percent_on_the_guest": 10}}}}, "DD-RSH-CAM": {"moments_and_shares": "Hirshfeld's and Voronoi's, in our DFT code", "nearest_atoms_of_the_replaced_atom_Å": {"S": [2.39, 2.39, 2.39, 2.39, 2.39, 2.39]}, "by_charge": {"0": {"nearest_atoms_Å": {"S": [2.5, 2.5, 2.52, 2.52, 2.52, 2.53]}, "guest_off_its_site_Å": 0.04, "largest_move_of_a_host_atom_Å": 0.2, "the_cell's_moment_μB": 1, "moment_on_the_guest_μB": 0.03, "highest_filled_orbital": {"eV": -0.45, "percent_on_the_guest": 3}, "lowest_empty_orbital": {"eV": 0.28, "percent_on_the_guest": 4}}, "-1": {"nearest_atoms_Å": {"S": [2.5, 2.51, 2.51, 2.51, 2.51, 2.51]}, "guest_off_its_site_Å": 0.01, "largest_move_of_a_host_atom_Å": 0.16, "the_cell's_moment_μB": 0, "highest_filled_orbital": {"eV": -0.34, "percent_on_the_guest": 3}, "lowest_empty_orbital": {"eV": 1.08, "percent_on_the_guest": 11}}, "-2": {"nearest_atoms_Å": {"S": [2.55, 2.55, 2.56, 2.56, 2.56, 2.57]}, "guest_off_its_site_Å": 0.01, "largest_move_of_a_host_atom_Å": 0.19, "the_cell's_moment_μB": 1, "moment_on_the_guest_μB": 0.11, "highest_filled_orbital": {"eV": 0.52, "percent_on_the_guest": 11}, "lowest_empty_orbital": {"eV": 1.13, "percent_on_the_guest": 10}}}}}, "structure": {"host": {"relaxed_in": "r²SCAN+rVV10", "relaxed_by": "our DFT code", "cell": {"a": 3.175, "c": 18.585}, "sites": [["Mo", "3a", 0, 0, 0], ["S", "3a", 0, 0, 0.2497], ["S", "3a", 0, 0, 0.417]], "starting_structure": "a measured one from the Crystallography Open Database"}, "defect_in_r²SCAN+rVV10": {"supercell_vectors_Å": [[6.351, -3.667, -6.195], [0.0, 7.333, -6.195], [6.351, 3.667, 6.195]], "the_16_nearest_atoms_from_the_guest_by_charge_Å": {"0": [["S", 1.67, -1.06, -1.55], ["S", 1.67, -1.06, 1.56], ["S", -0.01, 1.98, -1.57], ["S", -0.01, 1.98, 1.58], ["S", -1.69, -1.07, -1.55], ["S", -1.69, -1.06, 1.56], ["Mo", 1.62, 2.8, 0.01], ["Mo", -1.62, 2.81, 0.01], ["Mo", 3.26, -0.05, 0.01], ["Mo", -3.28, -0.06, 0.01], ["Mo", 1.66, -2.89, 0.01], ["Mo", -1.68, -2.89, 0.01], ["S", 3.17, 1.79, -1.54], ["S", -3.18, 1.79, -1.54], ["S", -3.18, 1.78, 1.55], ["S", 3.17, 1.79, 1.56]], "-1": [["S", 1.7, -1.02, -1.55], ["S", -0.01, 1.98, -1.56], ["S", 1.7, -1.02, 1.56], ["S", -0.01, 1.98, 1.57], ["S", -1.71, -1.02, -1.55], ["S", -1.71, -1.02, 1.56], ["Mo", 1.62, 2.83, 0.01], ["Mo", 3.27, -0.03, 0.01], ["Mo", -1.63, 2.83, 0.0], ["Mo", -3.28, -0.03, 0.01], ["Mo", 1.65, -2.85, 0.0], ["Mo", -1.66, -2.85, 0.0], ["S", 3.18, 1.82, -1.53], ["S", 3.17, 1.82, 1.55], ["S", -3.19, 1.82, -1.53], ["S", -3.18, 1.82, 1.55]], "-2": [["S", 1.73, -1.0, -1.6], ["S", -1.73, -1.0, -1.6], ["S", -1.74, -1.0, 1.6], ["S", 1.74, -1.0, 1.6], ["S", 0.0, 2.01, -1.6], ["S", 0.0, 2.02, 1.6], ["Mo", 1.65, -2.81, 0.0], ["Mo", -1.65, -2.81, 0.0], ["Mo", 3.26, -0.01, 0.0], ["Mo", -3.26, -0.01, 0.0], ["Mo", 1.62, 2.84, 0.0], ["Mo", -1.62, 2.84, 0.0], ["S", 0.0, -3.66, 1.53], ["S", 0.0, -3.66, -1.54], ["S", 3.17, 1.84, 1.54], ["S", -3.17, 1.84, 1.53]]}}}, "notes": {"on all the methods": ["Charges from +1 to −3 were calculated, in a supercell of 48 atoms whose images lie 9.6 Å apart. There, at one mean-value k-point, away from Γ, VASP relaxed 45 defect structures with PBEsol, and then, with r²SCAN+rVV10, the best at each charge that the defect held. A relaxation stops, often at its first step in the second functional, once it is predicted to gain under 4 meV more in the first or 8 meV in the second (16 after its first step), and that gain is counted. One that runs out of steps may have up to 50 meV left. The size correction (after Kumagai and Oba) uses a static permittivity of 5.9 to 14.9 by axis. That correction takes the crystal as uniform, and served for the search's comparisons of sites, structures and spins in PBEsol and r²SCAN+rVV10, and for relaxation energies. For the formation energies and levels it was then replaced, in each functional and supercell, by a like correction for a Gaussian charge in a stack of dielectric slabs, one for each layer, with 0.7 Å of vacuum between them and the same overall permittivities. That includes a dipole across the nearest gap between layers, whose size was matched to the far atoms' potentials. None of the tests against measurements used the slabs. Of the structures in PBEsol, 20 began from random distortions, at charges of +1, 0, −1, −2 and −3. Where PBEsol left other forms near the best there, the lowest few were relaxed in r²SCAN+rVV10 too. That stage found no clearly lower state that is counted.", "Each layer's mean position in its plane was held, since in a supercell one defect can make whole layers slide, as it couldn't in a large crystal. That near the conduction-band bottom, and at so high a charge, (−1/−2) may not lie in the gap at all, given the error of the correction for the cell's size.", "Only the nearest neighbours are listed, so longer bonds may be left out.", "Every value leaves out spin–orbit coupling, which in r²SCAN+rVV10 narrows the host's gap by 0.03 eV (3%).", "The host was relaxed with its symmetry kept. On a coarser k-mesh that both codes took, VASP's gap with the supercell's PAW files differs from our DFT code's in HSE06 by +0.014 eV (+1.0%), and in DD-RSH-CAM by +0.005 eV (+0.4%).", "DD-RSH-CAM's share of exact exchange comes from the electronic permittivity in r²SCAN, and wasn't made self-consistent. Fitted to the screening in the random-phase approximation on r²SCAN's bands, its inverse range is 1.39 Å⁻¹.", "The search can still miss a lower structure. In 91 settled defects of a random sample, twelve further random starting structures at each charge that they held lowered the least energy at some Fermi level by over 0.1 eV in 11, in r²SCAN's first supercell. The median of those falls was 0.4 eV (17% of the gap), and the largest 1.9 eV. Counting unstable charges too, 27 of 424 states fell by over 0.1 eV. This record's values include no such further random structures.", "To scale any error here, 0.1 eV is 7% of this crystal's gap in HSE06. The tests and other runs of ours that the methods' notes cite mostly used earlier builds of the programs."], "on r²SCAN+rVV10": ["Aligned by the mean electrostatic potential, HSE06's valence-band top lies 0.29 eV below r²SCAN+rVV10's, and its conduction-band bottom 0.11 eV above r²SCAN+rVV10's, whose gap is 1.03 eV with the supercell's settings. Unless it is said below, a deep level stays put while those edges move, so its depth changes by that edge's shift.", "With r²SCAN+rVV10, VASP also relaxed the states that are stable or nearly so in a larger supercell, of 96 atoms whose images lie 12.7 Å apart, and corrected them likewise. That changed their energies by +0.15 eV at 0, +0.13 eV at −1, +0.16 eV at −2 and +0.17 eV at −3. In that cell they and the perfect crystal were last relaxed with four k-points in place of one, which by itself changed their energies by up to 0.23 eV. The results include those changes, while the structures and the relaxation that follows a capture are the first cell's. Any other charge takes the change of the nearest one that was repeated. Counting from the valence-band top, the first cell alone gave (0/−1) at 0.26 eV; (−1/−2) at 1.30 eV. A still larger cell might move the formation energy by up to as much again, either way.", "No positive state was found to be stable in the gap (though the crossing (+1/0) lies only 0.43 eV inside the valence band).", "At a charge of 0, with one unpaired electron and 61% of the atoms' spin on two Mo, it has 6 S at 2.53 Å, where Mo had 6 S at 2.40 Å. At a charge of −1, it has 6 S at 2.52 Å, where Mo had 6 S at 2.40 Å. At a charge of −2, with one unpaired electron and 70% of the atoms' spin on one Sb, six S and one Mo, it has 6 S at 2.57 Å, where Mo had 6 S at 2.40 Å.", "At a charge of 0 the defect can capture an electron from the conduction-band bottom, which frees 1.20 eV. The atoms then move, by 0.7 amu^½ Å in mass-weighted distance, and give 0.04 eV to phonons, so the emission peaks at 1.16 eV. They relax too little within the cell for the phonons' energy to be told from noise, but by a classical estimate the band is 0.10 eV wide at half its height at 300 K. As it came, that energy is 34 meV, for a Huang–Rhys factor of 1.1, which is only for information. The two states' parabolas cross 9.3 eV up, which is the classical barrier to capture without light. Any error in HSE06's gap passes into these energies. With so little relaxation the barrier can't be told from noise either. In our tests of an earlier version of this method in GaN, emission peaks were 0.15 to 0.9 eV too low, or 4 to 26% of its gap.", "At a charge of +1 and −3, where it isn't stable, the last carriers may be the band's own, which only so small a cell holds near the defect. The level (−1/−2) lies inside r²SCAN's own conduction band, and would leave the gap if it moved with that edge to HSE06's.", "The chemical potentials rest on energies at 0 K in r²SCAN+rVV10, by our DFT code, of the elements, the host and any competing phases, each relaxed within its symmetry and searched for lower magnetic states in small cells. Those phases were picked from lists of known and predicted crystals by earlier calculations and learned potentials' estimates, so one may have been missed. Unmeasured cells that seem to be only the host with a little of the guest weren't counted."], "on HSE06": ["Our DFT code then relaxed the perfect cell and five of the defect's structures in HSE06, on the same lattice but without dispersion forces. The perfect cell's atoms moved by up to 0.02 Å, which gained 0.12 eV, and the defect's structures were given the same moves beforehand. The valence-band top and the gap of 1.30 eV are HSE06's by our DFT code for the crystal's own cell, whose atoms were relaxed likewise, but on a k-mesh and with its symmetry kept. That narrowed the gap by 0.13 eV.", "At each structure's end our DFT code searched for a lower electronic state, with the net spin free. The atoms were held in that search, so it can miss a state that is lower only once they have moved. For the states that count it found none more than 0.03 eV lower.", "With r²SCAN+rVV10, VASP also relaxed the states that are stable or nearly so in a larger supercell, of 96 atoms whose images lie 12.7 Å apart, and corrected them likewise. That changed their energies by +0.15 eV at 0, +0.13 eV at −1, +0.16 eV at −2 and +0.17 eV at −3. In that cell they and the perfect crystal were last relaxed with four k-points in place of one, which by itself changed their energies by up to 0.23 eV. HSE06 wasn't run in that cell, and its energies at those charges are given the same changes. Any other charge takes the change of the nearest one that was repeated.", "As the Fermi level rises through the gap, the defect's charge goes from 0 to −1, then −2. (0/−1) is shallow: no deeper state of its hole was found, and a hydrogen-like model with a calculated band mass of 0.74 free-electron masses binds it by roughly 0.083 eV. (−1/−2) lies 1.30 eV above the valence-band top and 0.00 eV below the conduction-band bottom. No positive state was found to be stable in the gap (though the crossing (+1/−1) lies only 0.11 eV inside the valence band).", "Counting from the valence-band top, the study from r²SCAN+rVV10's energies, in HSE06's gap of 1.43 eV on r²SCAN's structure, has (0/−1) at 0.23 eV; (−1/−2) at 1.34 eV.", "At a charge of −1, it has 6 S at 2.50 Å, where Mo had 6 S at 2.39 Å. At a charge of −2, with one unpaired electron and 69% of the atoms' spin on one Sb and six S, it has 6 S at 2.55 Å, where Mo had 6 S at 2.39 Å.", "The defect's own relaxation in HSE06 gained 0.01 eV at +1, 0.03 eV at 0, 0.01 eV at −1, 0.00 eV at −2 and 0.01 eV at −3.", "A shallow level's depth isn't the hybrid's own, since the model takes the mass and permittivity that the study in r²SCAN used."], "on DD-RSH-CAM": ["Our DFT code then relaxed the perfect cell and five of the defect's structures in DD-RSH-CAM, on the same lattice but without dispersion forces. The perfect cell's atoms moved by up to 0.02 Å, which gained 0.13 eV, and the defect's structures were given the same moves beforehand. The valence-band top and the gap of 1.32 eV are DD-RSH-CAM's by our DFT code for the crystal's own cell, whose atoms were relaxed likewise, but on a k-mesh and with its symmetry kept. That narrowed the gap by 0.13 eV. DD-RSH-CAM's share of exact exchange falls from 100% at short range to 8% at long range, which is the inverse of the crystal's electronic permittivity, and is half way between at 0.3 Å. Where a band edge is made of d levels whose shell isn't full, DD-RSH-CAM's gap can be far too wide: by 1 to 3 eV in the monoxides from MnO to NiO (Liu et al., 2020, J. Phys.: Condens. Matter 32, 015502). In our tests it is 0.7 eV too wide in TiO₂, whose shell is empty, and in LiCoO₂, whose cobalt has no moment, it is 6.5 eV where HSE06 gives 4.2.", "At each structure's end our DFT code searched for a lower electronic state, with the net spin free. The atoms were held in that search, so it can miss a state that is lower only once they have moved. For the states that count it found none more than 0.03 eV lower.", "With r²SCAN+rVV10, VASP also relaxed the states that are stable or nearly so in a larger supercell, of 96 atoms whose images lie 12.7 Å apart, and corrected them likewise. That changed their energies by +0.15 eV at 0, +0.13 eV at −1, +0.16 eV at −2 and +0.17 eV at −3. In that cell they and the perfect crystal were last relaxed with four k-points in place of one, which by itself changed their energies by up to 0.23 eV. DD-RSH-CAM wasn't run in that cell, and its energies at those charges are given the same changes. Any other charge takes the change of the nearest one that was repeated.", "As the Fermi level rises through the gap, the defect's charge goes from 0 to −1, then −2. (0/−1) lies 0.11 eV above the valence-band top and 1.22 eV below the conduction-band bottom. (−1/−2) lies 1.30 eV above the valence-band top and 0.03 eV below the conduction-band bottom. No positive state was found to be stable in the gap (though the crossing (+1/0) lies only 0.25 eV inside the valence band).", "Counting from the valence-band top, the study from r²SCAN+rVV10's energies, in HSE06's gap of 1.4 eV, has (0/−1) at 0.23 eV; (−1/−2) at 1.34 eV. That puts (0/−1) 1.20 eV and (−1/−2) 0.09 eV below HSE06's conduction-band bottom.", "At a charge of 0, with one unpaired electron and 36% of the atoms' spin on one Mo, it has 6 S at 2.50 to 2.53 Å, where Mo had 6 S at 2.39 Å. At a charge of −1, it has 6 S at 2.51 Å, where Mo had 6 S at 2.39 Å. At a charge of −2, with one unpaired electron and 66% of the atoms' spin on one Sb and six S, it has 6 S at 2.56 Å, where Mo had 6 S at 2.39 Å.", "The defect's own relaxation in DD-RSH-CAM gained 0.01 eV at +1, 0.02 eV at 0, 0.00 eV at −1, 0.00 eV at −2 and 0.01 eV at −3."]}, "run_times": ["HSE06 single point, with a search for lower states, in our DFT code (48 atoms): 139 s on 8 vCPUs (AMD EPYC).", "HSE06 relaxation, with a search for lower states, in our DFT code, 6 runs (48 atoms): 68 to 829 s each on 8 vCPUs (AMD EPYC, Intel Xeon).", "HSE06 band edges of the host in our DFT code (3 atoms): 7 s on 16 vCPUs (AMD EPYC).", "HSE06 relaxation of the host's own cell in our DFT code (3 atoms): 12 s on 8 vCPUs (AMD EPYC).", "HSE06 band edges of the host in our DFT code (3 atoms): 26 s on 8 vCPUs (Intel Xeon).", "DD-RSH-CAM single point, with a search for lower states, in our DFT code (48 atoms): 165 s on 8 vCPUs (AMD EPYC).", "DD-RSH-CAM relaxation, with a search for lower states, in our DFT code, 6 runs (48 atoms): 103 to 682 s each on 8 vCPUs (AMD EPYC, Intel Xeon).", "DD-RSH-CAM band edges of the host in our DFT code (3 atoms): 7 s on 16 vCPUs (AMD EPYC).", "DD-RSH-CAM relaxation of the host's own cell in our DFT code (3 atoms): 15 s on 8 vCPUs (Intel Xeon).", "DD-RSH-CAM band edges of the host in our DFT code (3 atoms): 17 s on 8 vCPUs (Intel Xeon).", "HSE06 single point of a reference in our DFT code, 2 runs (1 to 2 atoms): 11 to 18 s each on 8 vCPUs (AMD EPYC).", "r²SCAN+rVV10 single point, with a search for lower states, in our DFT code, 4 runs (48 atoms): 67 to 92 s each on 8 vCPUs (AMD EPYC, Intel Xeon).", "r²SCAN+rVV10 single point of a reference in our DFT code, 2 runs (1 to 2 atoms): 4 to 10 s each on 8 vCPUs (AMD EPYC).", "G₀W₀ of the host in our DFT code (3 atoms): 116 s on 16 vCPUs (Intel Xeon).", "G₀W₀ of a doped supercell in our DFT code (48 atoms): 36 s on 16 vCPUs (AMD EPYC)."]}